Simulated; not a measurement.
{"title": "Selective deposition: MoF₆ [molybdenum hexafluoride] on a layer of the inhibitor hexyne [3-hexyne] on bare W(110)", "layer": {"each_molecule_binds_by": "hexyne → C₆H₉* + ½ H₂", "molecules_in_the_full_cell": 5, "molecules_per_nm2": 3.4, "note": "The layer is taken as given here, whether or not it would form and last at a process's temperature."}, "notation": "A star marks what is bound to the surface, and an inhibitor's group is written as its formula in square brackets.", "series": [{"series": "Selective deposition: MoF₆ [molybdenum hexafluoride] on a layer of hexyne [3-hexyne] on each surface", "what_changes": "the surface"}, {"series": "Selective deposition: each precursor on a layer of hexyne [3-hexyne] on bare W(110)", "what_changes": "the precursor"}, {"series": "Selective deposition: MoF₆ [molybdenum hexafluoride] on a layer of each inhibitor on bare W(110)", "what_changes": "the inhibitor"}], "method": {"slab": "The slab was cut from the bulk crystal, with 4 atomic layers. The lowest 2 are held at the bulk's places. Its pattern was then repeated in a wider cell. Learned potentials proposed the layer's packing. For this record DFT relaxed all but the 42 held atoms of the slab's 159 (W₈₄C₃₀H₄₅), in a periodic cell of 12.94 by 12.94 Å at 118° (1.48 nm²) that is 27.5 Å high. Those atoms and that height are the full layer's.", "dft": "Plane-wave PAW DFT, with a cutoff of 570 eV (around which the plane waves fade out), a 2×2 mesh of k-points shifted from Γ by 0.5 and 0.5 of a step, Gaussian smearing of 0.2 eV and a dipole correction. Each gas is one molecule in a box, at the same cutoff. Structures were converged on r²SCAN+rVV10's own forces, to 0.05 eV/Å, or at worst 0.1, unless a doubt says otherwise, by our optimiser, in which a learned potential only chooses the next point. Each energy is then a single point with a search for lower electronic states, magnetic ones included. The values in optB88-vdW and rev-vdW-DF2 are such single points on r²SCAN+rVV10's structures, and not those methods' own minima or saddles.", "search": "The structures were proposed by the potential PET-MAD (PET-MAD-S 1.6, learned from r²SCAN without spin), with D3(BJ) added. For binding, the whole precursor was dropped on the layer from up to 32 starts, and the lowest were briefly annealed with the layer. A reaction's own start counts as bound too, unless the potential's way in to it has a hump that would hinder it. A lower start behind such a hump is noted, or listed as a reaction if it binds by over 1.8 eV. Each search's energies count from the lowest, in DFT, of a few forms of the layer alone, among them any lower one that it had itself made. These reactions were searched, unless a note says otherwise: the sort that is fastest on the clean face and up to two others, at the roomiest places that the layer leaves, and the likeliest of a few sorts of attack on the inhibitor. For each, the precursor was lowered into the layer from up to 32 starts, held with its bonds half made, and annealed. The lowest structures were climbed to saddles, or scanned along those bonds. Where the top was low, the precursor was also drawn back out by stages, to look for a higher point on its way in. DFT then converged the best path's top and its products, but didn't follow the path between them. A saddle has a negative curvature in DFT along the reacting bonds, and may have soft unstable motions besides. Where none was reached, the top is a structure that springs held, without the springs' energy, which can lie above or below the true saddle. Where the way in has a top too, the values are for the one whose free energy at 500 K is estimated to be higher, and each rate takes whichever is higher by its own method and temperature. A second learned potential also annealed some of the best structures, and its structure is used where DFT found that clearly lower. A lower pose or path, or another reaction altogether, may exist.", "warnings": "The optimiser's points go through the program's interface for dynamics, which can warn of a trajectory's energy whenever the search jumps to an unrelated structure. A real change of electronic state at a given structure shows against its single point, and is then listed as a doubt.", "states": "All of these are r²SCAN+rVV10's, unless a key names another method. An atom's number is its place in the cell, and a bonded neighbour is any atom within about 1.3 times the sum of the covalent radii, which at a saddle can be a mere contact. Energies count from the surface before the step, with any arriving gas far away. Atoms' moments are Hirshfeld's. The dipole is the whole cell's, and is positive where its positive end is on top. The room above a site is the mean distance to the inhibitors' nearest heavy atom from points 1.5, 3 and 4.5 Å above it, each counted up to 6 Å. Positions are those of the precursor and the atoms that hold it, with the vacuum along +z.", "rates": "Rates are by transition-state theory, from each named method's energies on r²SCAN+rVV10's structures, with a value for each temperature. The spread is the range of the methods' logarithms. rev-vdW-DF2 and optB88-vdW are close kin, so their agreement shows little. Gases are ideal, with their translation, rigid rotation, symmetry number and spin. Estimated vibrations come from a rule of ours, which turns a gas's rigid motions into soft vibrations and is fitted to calculated ones, so their prefactors are only typical ones. On 919 calculated states, most of them outside that fit, it misses the free energy's thermal part by 12% on average (about 13-fold in a rate at 280 °C), and by far more with bulky ligands, so it's shifted to match a like calculated state where there is one. Every site is taken to cover 0.2 nm², to match the calculated one, to ignore its neighbours and to trap each molecule that strikes it while it's empty. Desorption follows from that by detailed balance. “At once” marks a constant over kT/h, about 10¹³ s⁻¹, where this theory fails and no spread is given. A reaction's rate is how fast an unreacted site is converted for good, if that were its only reaction. A product can fall back until its by-product leaves, or until a further step uses it up, which is assumed to take a second. Only the time that a site spends unreacted is counted, so a rate can exceed that step's. A reaction with no barrier, whose product lies below the bound molecule, is taken straight from the gas, with no wait as that molecule, so its rate is an upper limit. The rate includes the wait for a molecule, so it can't exceed the collisions, and methods that all reach that limit may still differ on the barrier. Tunnelling, other conformers and a weakly bound molecule's free gliding are left out, so the spread isn't the whole error. These are single steps on an ideal face, and not rates of growth."}, "known_errors": ["This method's transition states missed our check against measurements: r²SCAN+rVV10 put 18 of 19, mostly of small molecules on silicon and metals, lower against the gas than experiments do, and was off by 0.38 eV on average (76% of their mean size, or 3.7 decades in a rate at 250 °C), and rev-vdW-DF2 by 0.30 eV (59%). A second check judged r²SCAN+rVV10's mean errors by pass marks that we fixed beforehand. Its measurements are mostly of small molecules, and its desorptions mostly of weakly bound ones, near 200 K. The 55 free-energy barriers to desorption from metals were 22% off, mostly too high, which passes, but is no better than guessing one value for all (rev-vdW-DF2 was 30% off, mostly too low, and misses). Without Au and Ag r²SCAN+rVV10's error is 32%, which would miss. The 31 on bare oxides and graphite were 18% off, which passes (rev-vdW-DF2 was 29% off, and misses). The 20 prefactors of desorption were 1.5 decades off, mostly too high, which only just passes, but is no better than guessing one value for all. The 16 free-energy barriers to a first reaction on metals were 26% off, mostly too low, which misses (rev-vdW-DF2 was 26% off, mostly too low, and misses). The 14 free-energy barriers to a layer's decomposition on metals were 51% off, mostly too high, which misses, and is no better than guessing one value for all (rev-vdW-DF2 was 50% off, and misses). The worst was four times too high, in a perfect layer that left its fragments no free site, and 3 more layers gave no value. The 10 chances that a precursor reacts at a collision were 4.2 decades off, too high in 8, which misses, and is no better than guessing one value for all (rev-vdW-DF2 was 4.0 decades off, too high in 8, and misses). About half of those references are our estimates from the dose that saturates a face, whereas the calculation is for its best site. The 12 chances that H₂ or CH₄ reacts at a collision with a metal were 1.6 decades off, too high in 12, which passes (rev-vdW-DF2 was 1.0 decades off, too high in 10, and passes). The 43 full layers' densities were 27% off, which misses. On metals the outcome was right for 42 of 43 molecules that react on heating, and 18 of 27 that leave whole, which misses. Another 5 of its slowest cases hadn't ended. No rate was checked for a precursor of Mo, Ru or Hf, on a native oxide, or for any precursor on a layer.", "The layer is one packing in a small periodic cell, on an ideal slab, and a missing molecule repeats in every cell. A real layer has a range of gaps, and boundaries and dirt, and can spread aside to make room. A co-reactant can also change it, as by hydrolysing a silane's remaining ligands. So these numbers don't say whether a real film grows. No barrier in a layer has been checked against a measurement.", "Forty cases on layers were searched again, from another seed and with twice the effort. In r²SCAN+rVV10, 76 bound states moved by 0.06 eV on average (5% of the binding), and three were lower by 0.2 to 0.9 eV. 126 reactions' tops moved by 0.15 eV (13% of their mean distance from the gas's level): 12 were lower by 0.2 to 1.3 eV, and 14 higher by 0.2 to 1.0. So the fastest rate at 250 °C moved over a hundredfold on 17 of 75 faces. Both searches share their potentials and their rules for sites, and can miss the same path.", "Outside the rates, energies are electronic ones, extrapolated to no smearing, with no zero-point, thermal or entropy terms and no spin–orbit coupling. They hold for this slab and coverage, and the slab's size wasn't varied for this case.", "These are calculated steps on ideal slabs, and no forecast of whether or where a film grows, even where the methods agree. A rule that we built on such steps called 22 of 50 published cases of selective deposition rightly (44%), where always saying “no selectivity” gets 25."], "on_the_full_layer": {"the_layer_alone": {"room_above_the_roomiest_site_Å": 2.6, "work_function_eV": 3.53, "dipole_e_Å": 1.24}, "binding": {"doubts": ["Some of these results are doubtful; see the notes after them."], "value": {"quantity": "adsorption energy of the whole precursor, which is negative where it binds", "eV": {"r²SCAN+rVV10": -1.33, "optB88-vdW": -1.3, "rev-vdW-DF2": -1.1}, "agreement": "The slab's 3 methods with dispersion agree on the sign, and span 0.23 eV, or 17% of r²SCAN+rVV10's value."}, "held_by": "the charge that it has traded with the surface, with no bond or hydrogen bond, going by distances", "shortest_distances_Å": {"its F to an inhibitor's H": 2.32}, "height_of_its_Mo_above_the_undisturbed_layer's_highest_heavy_atom_Å": 2.3, "bader_charge_of_the_bound_molecule_e": -0.71, "notes_on_the_results": {"doubts": ["The bound precursor is partly or wholly an ion, with no bond to the face or the layer. Such ions repel, so this binding holds only for about one to a cell, and doesn't show that they would fill the sites. No hybrid checked that transfer of charge, which semilocal functionals tend to overstate."]}}, "reactions": [{"sort": "scission of its Mo–F bond", "equation": "MoF₆ → MoF₅* + F*"}], "not_searched": ["No attack on the inhibitor was searched, since none of the usual sorts suits it and this precursor.", "The clean face's reaction MoF₆ → MoF₄* + F* + F* wasn't searched here."], "note_on_the_rates": "They have each molecule wait as the bound ion, whose coverage isn't known. For the gas meeting an empty site, which is an upper limit, the fastest has a log10 rate of 1.0 per site per second at 250 °C in r²SCAN+rVV10.", "rates": {"celsius": [250, 400, 550], "gas_pressure_Pa": 10, "log10_collisions_with_a_site_per_second": [4.2, 4.1, 4.1], "the_whole_molecule": {"vibrations": "estimated", "entropy_of_adsorption_J_per_mol_K_at_400_C_and_1_bar": -142, "desorption": {"log10_prefactor_per_second_at_400_C": 15.3, "arrhenius_activation_energy_eV_at_400_C": {"r²SCAN+rVV10": 1.19, "rev-vdW-DF2": 0.96, "optB88-vdW": 1.15}, "log10_rate_constant_per_second": {"r²SCAN+rVV10": [3.8, 6.4, 8.0], "rev-vdW-DF2": [6.1, 8.2, 9.5], "optB88-vdW": [4.2, 6.7, 8.2], "spread": [2.3, 1.8, 1.5]}}, "log10_share_of_sites_taken_if_it_did_not_react": {"r²SCAN+rVV10": [-0.2, -2.3, -3.9], "rev-vdW-DF2": [-1.9, -4.0, -5.4], "optB88-vdW": [-0.3, -2.6, -4.1], "spread": [1.7, 1.7, 1.5]}}, "reactions": [{"equation": "MoF₆ → MoF₅* + F*"}]}}, "on_the_layer_with_one_molecule_missing": {"the_layer_alone": {"room_above_the_roomiest_site_Å": 3.5, "work_function_eV": 3.66, "dipole_e_Å": 1.14}, "binding": {"value": {"quantity": "adsorption energy of the whole precursor, which is negative where it binds", "eV": {"r²SCAN+rVV10": -3.46, "optB88-vdW": -2.95, "rev-vdW-DF2": -2.57}, "agreement": "The slab's 3 methods with dispersion agree on the sign, and span 0.89 eV, or 26% of r²SCAN+rVV10's value."}, "held_by": "bonding of its F to the face's W", "shortest_distances_Å": {"its F to the face's W": 2.06}, "height_of_its_Mo_above_the_undisturbed_layer's_highest_heavy_atom_Å": -0.7, "bader_charge_of_the_bound_molecule_e": -1.63}, "reactions": [{"sort": "scission of its Mo–F bond", "equation": "MoF₆ → MoF₅* + F*", "outcome": "DFT converged a saddle. On the way in between the inhibitors, the potential found no hump that lay above both its own top of the reaction and a level 1.1 eV under the gas.", "doubts": ["Some of these results are doubtful; see the notes after them."], "values": [{"quantity": "energy of the saddle, from the layer and the gas apart", "eV": {"r²SCAN+rVV10": -3.32, "optB88-vdW": -2.8, "rev-vdW-DF2": -2.45}, "agreement": "The slab's 3 methods with dispersion agree on the sign, and span 0.87 eV, or 26% of r²SCAN+rVV10's value."}, {"quantity": "barrier, from the bound precursor to the saddle", "eV": {"r²SCAN+rVV10": 0.14, "optB88-vdW": 0.15, "rev-vdW-DF2": 0.13}, "agreement": "The slab's 3 methods with dispersion span 0.02 eV, or 14% of r²SCAN+rVV10's value."}, {"quantity": "that top less the same reaction's on the clean face, each from its own reactants apart, in its own cell and at its own best site, which needn't be the same one", "eV": {"r²SCAN+rVV10": -0.08, "optB88-vdW": -0.09, "rev-vdW-DF2": 0.16}, "agreement": "The slab's 3 methods with dispersion disagree on the sign, and span 0.25 eV, about a value near zero."}, {"quantity": "reaction energy with all the products on the surface, from the layer and the gas apart", "eV": {"r²SCAN+rVV10": -4.86, "optB88-vdW": -4.12, "rev-vdW-DF2": -3.92}, "agreement": "The slab's 3 methods with dispersion agree on the sign, and span 0.94 eV, or 19% of r²SCAN+rVV10's value."}], "states": [{"state": "the reaction's top", "energy_eV": -3.32, "lengths_Å": {"Mo145–F146": 2.06, "Mo145–W78": 3.51, "F146–W74": 3.36}, "height_of_its_Mo_above_the_undisturbed_layer's_highest_heavy_atom_Å": -0.9, "bonded_neighbours_Å": {"W74": "C88 2.18, 10 W at 2.68 to 3.15", "W78": "F146 2.09, 10 W at 2.70 to 3.19", "Mo145": "F147 1.86, F150 1.88, F151 1.90, F149 2.04, F146 2.06, F148 2.15", "F146": "Mo145 2.06, W78 2.09"}, "bader_charges_e": {"W74": 0.33, "W78": 0.32, "Mo145": 2.48, "F146": -0.74}, "moments_muB": {"cell": 1.72, "W74": 0.0, "W78": -0.04, "Mo145": 1.57, "F146": 0.02}, "work_function_eV": 4.5, "dipole_e_Å": 0.45}, {"state": "the products on the surface", "energy_eV": -4.86, "lengths_Å": {"Mo145–F146": 3.78, "Mo145–W78": 3.0, "F146–W74": 3.9}, "height_of_its_Mo_above_the_undisturbed_layer's_highest_heavy_atom_Å": -2.1, "bonded_neighbours_Å": {"W74": "C88 2.18, 10 W at 2.68 to 3.16", "W78": "F151 2.12, F146 2.44, 10 W at 2.67 to 3.35, Mo145 3.00", "Mo145": "F147 1.94, F149 2.02, F148 2.04, F151 2.09, F150 2.26, W83 2.54, W66 2.72, W67 2.93, W78 3.00", "F146": "W77 2.09, W82 2.22, W78 2.44"}, "bader_charges_e": {"W74": 0.33, "W78": 0.46, "Mo145": 1.59, "F146": -0.73}, "moments_muB": {"cell": 0.77, "W74": -0.01, "W78": 0.01, "Mo145": 0.84, "F146": 0.0}, "work_function_eV": 4.22, "dipole_e_Å": 0.68}], "notes_on_the_results": {"doubts": ["Its saddle wasn't followed down to the reactants and the products."]}}, {"sort": "the reaction of a pose as DFT relaxed it", "equation": "MoF₆ → its products* (Mo–F parted)", "outcome": "A pose that the learned potential had reached from the gas, with springs keeping the precursor whole, reacted as DFT relaxed it. No barrier before that pose was searched for.", "values": [{"quantity": "reaction energy with all the products on the surface, from the layer and the gas apart", "eV": {"r²SCAN+rVV10": -4.78, "optB88-vdW": -4.12, "rev-vdW-DF2": -3.92}, "agreement": "The slab's 3 methods with dispersion agree on the sign, and span 0.86 eV, or 18% of r²SCAN+rVV10's value."}], "states": [{"state": "the products on the surface", "energy_eV": -4.78, "height_of_its_Mo_above_the_undisturbed_layer's_highest_heavy_atom_Å": -2.1, "bonded_neighbours_Å": {"Mo145": "F147 1.93, F150 2.00, F149 2.02, F151 2.05, F148 2.07, W66 2.63, W83 2.64, W78 2.95, W67 3.00"}, "bader_charges_e": {"Mo145": 1.72}, "moments_muB": {"cell": 0.86, "Mo145": 0.9}, "work_function_eV": 4.34, "dipole_e_Å": 0.58}], "positions_Å": {"the products on the surface": "W66 -0.51 8.15 12.70; W67 -0.79 10.87 12.75; W78 -3.09 7.09 12.69; W83 -3.37 9.86 12.63; W84 -3.48 12.59 12.84; Mo145 -2.01 8.96 14.70; F146 -3.48 12.48 14.70; F147 -2.03 8.98 16.64; F148 -1.05 10.79 14.83; F149 -0.42 7.73 14.80; F150 -3.78 9.91 14.71; F151 -3.07 7.21 14.81"}}], "not_searched": ["No further reaction was searched, since in the learned potential the precursor reacts freely with the face itself."], "note_on_the_rates": "The bound precursor hardly leaves at these temperatures, so its metal is taken up however slowly it then reacts.", "rates": {"celsius": [250, 400, 550], "gas_pressure_Pa": 10, "log10_collisions_with_a_site_per_second": [4.2, 4.1, 4.1], "the_whole_molecule": {"vibrations": "estimated", "entropy_of_adsorption_J_per_mol_K_at_400_C_and_1_bar": -166, "desorption": {"log10_prefactor_per_second_at_400_C": 16.6, "arrhenius_activation_energy_eV_at_400_C": {"r²SCAN+rVV10": 3.35, "rev-vdW-DF2": 2.46, "optB88-vdW": 2.84}, "log10_rate_constant_per_second": {"r²SCAN+rVV10": [-15.7, -8.5, -3.9], "rev-vdW-DF2": [-7.2, -1.9, 1.5], "optB88-vdW": [-10.8, -4.7, -0.8], "spread": [8.5, 6.6, 5.4]}}, "log10_share_of_sites_taken_if_it_did_not_react": {"r²SCAN+rVV10": [0.0, 0.0, 0.0], "rev-vdW-DF2": [0.0, 0.0, 0.0], "optB88-vdW": [0.0, 0.0, 0.0], "spread": [0.0, 0.0, 0.0]}}, "reactions": [{"equation": "MoF₆ → MoF₅* + F*", "vibrations": "estimated", "over_its_transition_state_from_the_bound_molecule": {"log10_prefactor_per_second_at_400_C": 13.2, "log10_rate_constant_per_second": {"r²SCAN+rVV10": [11.4, 11.8, 12.0], "rev-vdW-DF2": [11.5, 11.8, 12.1], "optB88-vdW": [11.3, 11.7, 12.0], "spread": [0.2, 0.1, 0.1]}}, "log10_rate_per_site_per_second_if_it_were_the_only_reaction": {"r²SCAN+rVV10": [4.2, 4.1, 4.1], "rev-vdW-DF2": [4.2, 4.1, 4.1], "optB88-vdW": [4.2, 4.1, 4.1], "spread": [0.0, 0.0, 0.0]}}, {"equation": "MoF₆ → its products* (Mo–F parted)", "note": "No barrier was found on the path to its product, so its rate is an upper limit.", "vibrations": "estimated", "log10_chance_that_a_colliding_molecule_reacts_before_it_leaves": {"r²SCAN+rVV10": [0.0, 0.0, 0.0], "rev-vdW-DF2": [0.0, 0.0, 0.0], "optB88-vdW": [0.0, 0.0, 0.0], "spread": [0.0, 0.0, 0.0]}, "log10_rate_per_site_per_second_if_it_were_the_only_reaction": {"r²SCAN+rVV10": [4.2, 4.1, 4.1], "rev-vdW-DF2": [4.2, 4.1, 4.1], "optB88-vdW": [4.2, 4.1, 4.1], "spread": [0.0, 0.0, 0.0]}}]}}, "run_times": ["annealing of the layer with the learned potential PET-MAD and D3(BJ), 2 runs (144 to 159 atoms): 554 to 580 s each on 16 vCPUs (AMD EPYC).", "search for the precursor's poses on the layer with the learned potential PET-MAD and D3(BJ), 2 runs (151 to 166 atoms): 899 to 1,032 s each on 16 vCPUs (AMD EPYC, Intel Xeon).", "search for the precursor's reaction in the layer with the learned potential PET-MAD and D3(BJ), 2 runs (151 to 166 atoms): 2,638 to 2,882 s each on 16 vCPUs (AMD EPYC).", "r²SCAN+rVV10 relaxation of a molecule in the DFT code, with the learned potential PET-MAD choosing the steps (7 atoms): 32 s on 8 vCPUs (AMD EPYC).", "r²SCAN+rVV10 single point of a molecule in the DFT code, with a search for lower electronic states (7 atoms): 32 s on 8 vCPUs (AMD EPYC).", "r²SCAN+rVV10 relaxation, with the learned potential PET-MAD choosing the steps, 9 runs (144 to 166 atoms): 74 to 1,209 s each on 16 vCPUs (AMD EPYC, Intel Xeon).", "anneals by molecular dynamics, and relaxations with a learned potential, and not DFT, 5 runs (151 to 166 atoms): 133 to 161 s each on one shared H100.", "r²SCAN+rVV10 single point, with a search for lower electronic states, 9 runs (144 to 166 atoms): 1,382 to 12,135 s each on 16 vCPUs (AMD EPYC, Intel Xeon).", "r²SCAN+rVV10 relaxation, with the learned potential PET-MAD choosing the steps, 5 runs (151 to 166 atoms): 794 to 2,844 s each on 32 vCPUs (AMD EPYC, Intel Xeon).", "r²SCAN+rVV10 single point, with a search for lower electronic states, 7 runs (151 to 166 atoms): 303 to 1,926 s each on 32 vCPUs (AMD EPYC, Intel Xeon).", "r²SCAN+rVV10 search for a saddle in the DFT code, with the learned potential PET-MAD choosing the steps, 2 runs (151 to 166 atoms): 1,384 to 2,971 s each on 16 vCPUs (AMD EPYC, Intel Xeon).", "r²SCAN+rVV10 search for a saddle in the DFT code, with the learned potential PET-MAD choosing the steps, 2 runs (151 to 166 atoms): 1,001 to 1,389 s each on 32 vCPUs (AMD EPYC).", "rev-vdW-DF2 single point, with a search for lower electronic states, 2 runs (144 to 159 atoms): 744 to 2,519 s each on 16 vCPUs (Intel Xeon).", "optB88-vdW single point, with a search for lower electronic states, 2 runs (144 to 159 atoms): 831 to 1,544 s each on 16 vCPUs (AMD EPYC, Intel Xeon).", "rev-vdW-DF2 single point of a molecule in the DFT code, with a search for lower electronic states (7 atoms): 16 s on 8 vCPUs (AMD EPYC).", "optB88-vdW single point of a molecule in the DFT code, with a search for lower electronic states (7 atoms): 19 s on 8 vCPUs (AMD EPYC).", "rev-vdW-DF2 single point, with a search for lower electronic states, 7 runs (151 to 166 atoms): 261 to 1,824 s each on 32 vCPUs (AMD EPYC, Intel Xeon).", "optB88-vdW single point, with a search for lower electronic states, 7 runs (151 to 166 atoms): 224 to 629 s each on 32 vCPUs (AMD EPYC, Intel Xeon)."]}